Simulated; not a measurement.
{"series": "TiCpCl2* → TiCpCl* + Cl* (Cp is cyclopentadienyl, C5H5), on the clean faces of conductors", "what_changes": "the face", "about": "These values are gathered from the members' own records, and the series may have further members that aren't given here. A pair of members is compared in the methods that have both. The methods disagree on it if two put it in opposite orders, each by more than any stated margin, and it's otherwise too close to tell if one is within that margin. Signs are counted likewise. A percentage is null where the mean size is within the margin. Agreement between methods doesn't show that they're right.", "quantities": [{"quantity": "the reaction's energy, in eV", "methods_and_checks": ["Plane-wave PAW DFT. rev-vdW-DF2 made the structures and vibrations, from starts that learned potentials proposed, and r²SCAN+rVV10, optB88-vdW and RPBE are single points on those structures. optB88-vdW is close kin to rev-vdW-DF2, so their agreement shows little, and RPBE has no dispersion, so it binds large fragments too weakly. A star marks what is adsorbed. Each fragment is alone in its cell on a clean face, where a film that grows is crowded and rough. Energies are electronic, with no zero-point energy unless they say so. Against 9 binding energies of H, O and small molecules on Ru, Rh and Ir, derived from measurements, the mean absolute error was 0.33 eV (29% of the mean size) in rev-vdW-DF2, 0.49 (43%) in r²SCAN+rVV10, 0.33 (29%) in optB88-vdW and 0.29 (25%) in RPBE. In rev-vdW-DF2, all of them were too strong. RPBE's error is mostly that of NH₃ and two alkanes, which it binds too weakly or not at all. In rev-vdW-DF2, 7 differences between them of over 0.2 eV (0.61 on average) were 25% off, and 100% had the right sign. So rev-vdW-DF2 missed our pass mark (0.2 eV and 25%, with differences under 50% off and 85% right in sign). Trends between faces are barely tested. No measured case had a halogen, a precursor or a large ligand, or was on Mo or a compound. In all 26 whole reactions that were checked against tabulated enthalpies (of metal halides, carbonyls and RuO₄), all four methods put the way from the gaseous precursor to the film too far uphill, by a mean 1.6 to 1.9 eV a molecule (47% to 57% of the mean size). Their spread doesn't show this error, and how it's shared among the steps is unknown."], "members": [{"member": "Al₃Ti(110)", "note": "TiCpCl2* has a moment in r²SCAN+rVV10 that differs from rev-vdW-DF2's by over 2 μB, so that energy may include the slab's own magnetism.", "rev-vdW-DF2": 0.21, "r²SCAN+rVV10": 0.38, "optB88-vdW": 0.24, "RPBE": 0.15}, {"member": "C49-TiSi₂(021)", "note": "TiCpCl2* moves an atom of the slab by 1.26 Å, so it doesn't simply lie on the face as that was cut. TiCpCl* moves an atom of the slab by 1.51 Å, so it doesn't simply lie on the face as that was cut.", "rev-vdW-DF2": -0.1, "r²SCAN+rVV10": -0.15, "optB88-vdW": -0.02, "RPBE": -0.1}, {"member": "C54-TiSi₂(111)", "rev-vdW-DF2": -0.07, "r²SCAN+rVV10": -0.02, "optB88-vdW": 0.04, "RPBE": 0.01}, {"member": "C54-TiSi₂(131)", "rev-vdW-DF2": -0.24, "r²SCAN+rVV10": -0.2, "optB88-vdW": -0.22, "RPBE": -0.25}, {"member": "TiN(100)", "rev-vdW-DF2": 0.6, "r²SCAN+rVV10": 0.49, "optB88-vdW": 0.56, "RPBE": 0.38}, {"member": "TiSi(210)", "rev-vdW-DF2": 0.29, "r²SCAN+rVV10": 0.32, "optB88-vdW": 0.28, "RPBE": 0.08}, {"member": "Ti₅Si₃(0001)", "note": "TiCpCl2* has no spin in r²SCAN+rVV10, which would make the slab a stronger magnet. Its energy includes rev-vdW-DF2's change with spin less the clean slab's, of -0.05 eV. TiCpCl2* had the program's warning on its electronic state: unconfirmed state. TiCpCl2* has a ring that lies on the slab, and holds its Ti by only one carbon, so it's well on the way to splitting. TiCpCl* has no spin in r²SCAN+rVV10, which would make the slab a stronger magnet. Its energy includes rev-vdW-DF2's change with spin less the clean slab's, of -0.04 eV. TiCpCl* had the program's warning on its electronic state: unconfirmed state. Cl* has no spin in r²SCAN+rVV10, which would make the slab a stronger magnet. Its energy includes rev-vdW-DF2's change with spin less the clean slab's, of -0.03 eV. Cl* had the program's warning on its electronic state: unconfirmed state.", "rev-vdW-DF2": -0.6, "r²SCAN+rVV10": -0.71, "optB88-vdW": -0.6, "RPBE": -0.51}, {"member": "γ-TiAl(110)", "note": "TiCpCl2* has a moment, but r²SCAN+rVV10 would make the whole slab a magnet. So that method ran without spin, and its energy includes rev-vdW-DF2's change with spin, of -0.02 eV. TiCpCl2* has a moment in RPBE that differs from rev-vdW-DF2's by over 2 μB, so that energy may include the slab's own magnetism. TiCpCl* has a moment, but r²SCAN+rVV10 would make the whole slab a magnet. So that method ran without spin, and its energy includes rev-vdW-DF2's change with spin, of -0.00 eV. TiCpCl* has a moment in RPBE that differs from rev-vdW-DF2's by over 2 μB, so that energy may include the slab's own magnetism.", "rev-vdW-DF2": 0.2, "r²SCAN+rVV10": 0.21, "optB88-vdW": 0.22, "RPBE": 0.11}], "agreement": {"margin": 0.05, "all methods but RPBE": {"on_each_member's_sign": {"agree": 6, "disagree": 0, "too_close_to_tell": 2}, "on_each_pair's_order": {"agree": 24, "disagree": 1, "too_close_to_tell": 3}}, "all methods": {"on_each_member's_sign": {"agree": 6, "disagree": 0, "too_close_to_tell": 2}, "on_each_pair's_order": {"agree": 23, "disagree": 1, "too_close_to_tell": 4}}, "r²SCAN+rVV10 against rev-vdW-DF2": {"on_each_member's_sign": {"agree": 7, "disagree": 0, "too_close_to_tell": 1}, "on_each_pair's_order": {"agree": 24, "disagree": 1, "too_close_to_tell": 3}, "mean_difference": 0.00375, "mean_absolute_difference_as_percent_of_the_mean_size": 24.7, "mean_absolute_difference_in_changes_between_members_as_percent_of_their_mean_size": 24.9}, "optB88-vdW against rev-vdW-DF2": {"on_each_member's_sign": {"agree": 6, "disagree": 0, "too_close_to_tell": 2}, "on_each_pair's_order": {"agree": 25, "disagree": 0, "too_close_to_tell": 3}, "mean_difference": 0.0263, "mean_absolute_difference_as_percent_of_the_mean_size": 13.4, "mean_absolute_difference_in_changes_between_members_as_percent_of_their_mean_size": 13.0}, "RPBE against rev-vdW-DF2": {"on_each_member's_sign": {"agree": 7, "disagree": 0, "too_close_to_tell": 1}, "on_each_pair's_order": {"agree": 24, "disagree": 1, "too_close_to_tell": 3}, "mean_difference": -0.0525, "mean_absolute_difference_as_percent_of_the_mean_size": 32.9, "mean_absolute_difference_in_changes_between_members_as_percent_of_their_mean_size": 32.2}}}, {"quantity": "the barrier, as the rise from the reactants to the highest of them, the top and the products, in eV", "methods_and_checks": ["Plane-wave PAW DFT. rev-vdW-DF2 made the structures and vibrations, from starts that learned potentials proposed, and r²SCAN+rVV10, optB88-vdW and RPBE are single points on those structures. optB88-vdW is close kin to rev-vdW-DF2, so their agreement shows little, and RPBE has no dispersion, so it binds large fragments too weakly. A star marks what is adsorbed. Each fragment is alone in its cell on a clean face, where a film that grows is crowded and rough. Energies are electronic, with no zero-point energy unless they say so. Against 15 barriers of small molecules on Ru, Rh, Ir and NiAl, derived from measurements (three are those of functionals that match molecular beams, one of them RPBE), the mean absolute error was 0.41 eV (46% of the mean size) in rev-vdW-DF2, 0.50 (55%) in r²SCAN+rVV10, 0.35 (39%) in optB88-vdW and 0.16 (18%) in RPBE. On average rev-vdW-DF2 put the 7 from the gas 0.56 eV (77%) too low, the 5 splittings on the surface 0.29 eV (31%) too low and the 3 recombinations 0.28 eV (22%) too high. In rev-vdW-DF2, 29 differences between them of over 0.2 eV (0.87 on average) were 58% off, and 86% had the right sign. So rev-vdW-DF2 missed our pass mark (0.2 eV and 25%, with differences under 50% off and 85% right in sign). RPBE met it. Trends between faces are barely tested. No measured case had a halogen, a precursor or a large ligand, or was on Mo or a silicide. In all 26 whole reactions that were checked against tabulated enthalpies (of metal halides, carbonyls and RuO₄), all four methods put the way from the gaseous precursor to the film too far uphill, by a mean 1.6 to 1.9 eV a molecule (47% to 57% of the mean size). Their spread doesn't show this error, and how it's shared among the steps is unknown."], "members": [{"member": "Al₃Ti(110)", "note": "TiCpCl2* has a moment in r²SCAN+rVV10 that differs from rev-vdW-DF2's by over 2 μB, so that energy may include the slab's own magnetism. The top has a moment in r²SCAN+rVV10 that differs from rev-vdW-DF2's by over 2 μB, so that energy may include the slab's own magnetism.", "rev-vdW-DF2": 0.3, "r²SCAN+rVV10": 0.38, "optB88-vdW": 0.31, "RPBE": 0.25}, {"member": "C49-TiSi₂(021)", "note": "TiCpCl2* moves an atom of the slab by 1.26 Å, so it doesn't simply lie on the face as that was cut. TiCpCl* moves an atom of the slab by 1.51 Å, so it doesn't simply lie on the face as that was cut. ", "rev-vdW-DF2": 1.06, "r²SCAN+rVV10": 1.01, "optB88-vdW": 1.13, "RPBE": 0.61}, {"member": "C54-TiSi₂(111)", "rev-vdW-DF2": 0.18, "r²SCAN+rVV10": 0.28, "optB88-vdW": 0.27, "RPBE": 0.37}, {"member": "C54-TiSi₂(131)", "rev-vdW-DF2": 0.58, "r²SCAN+rVV10": 0.6, "optB88-vdW": 0.56, "RPBE": 0.52}, {"member": "TiN(100)", "rev-vdW-DF2": 0.83, "r²SCAN+rVV10": 0.68, "optB88-vdW": 0.79, "RPBE": 0.71}, {"member": "TiSi(210)", "rev-vdW-DF2": 0.46, "r²SCAN+rVV10": 0.43, "optB88-vdW": 0.46, "RPBE": 0.37}, {"member": "Ti₅Si₃(0001)", "note": "TiCpCl2* has no spin in r²SCAN+rVV10, which would make the slab a stronger magnet. Its energy includes rev-vdW-DF2's change with spin less the clean slab's, of -0.05 eV. TiCpCl2* had the program's warning on its electronic state: unconfirmed state. TiCpCl2* has a ring that lies on the slab, and holds its Ti by only one carbon, so it's well on the way to splitting. TiCpCl* has no spin in r²SCAN+rVV10, which would make the slab a stronger magnet. Its energy includes rev-vdW-DF2's change with spin less the clean slab's, of -0.04 eV. TiCpCl* had the program's warning on its electronic state: unconfirmed state. Cl* has no spin in r²SCAN+rVV10, which would make the slab a stronger magnet. Its energy includes rev-vdW-DF2's change with spin less the clean slab's, of -0.03 eV. Cl* had the program's warning on its electronic state: unconfirmed state. The top has no spin in r²SCAN+rVV10, which would make the slab a stronger magnet. Its energy includes rev-vdW-DF2's change with spin less the clean slab's, of -0.02 eV. The top had the program's warning on its electronic state: changed order, unconfirmed state.", "rev-vdW-DF2": 0.41, "r²SCAN+rVV10": 0.35, "optB88-vdW": 0.37, "RPBE": 0.35}, {"member": "γ-TiAl(110)", "note": "TiCpCl2* has a moment, but r²SCAN+rVV10 would make the whole slab a magnet. So that method ran without spin, and its energy includes rev-vdW-DF2's change with spin, of -0.02 eV. TiCpCl2* has a moment in RPBE that differs from rev-vdW-DF2's by over 2 μB, so that energy may include the slab's own magnetism. TiCpCl* has a moment, but r²SCAN+rVV10 would make the whole slab a magnet. So that method ran without spin, and its energy includes rev-vdW-DF2's change with spin, of -0.00 eV. TiCpCl* has a moment in RPBE that differs from rev-vdW-DF2's by over 2 μB, so that energy may include the slab's own magnetism. The top has a moment, but r²SCAN+rVV10 would make the whole slab a magnet. So that method ran without spin, and its energy includes rev-vdW-DF2's change with spin, of -0.06 eV. The top has a moment in RPBE that differs from rev-vdW-DF2's by over 2 μB, so that energy may include the slab's own magnetism.", "rev-vdW-DF2": 0.31, "r²SCAN+rVV10": 0.34, "optB88-vdW": 0.31, "RPBE": 0.27}], "agreement": {"margin": 0.05, "all methods but RPBE": {"on_each_member's_sign": {"agree": 8, "disagree": 0}, "on_each_pair's_order": {"agree": 21, "disagree": 0, "too_close_to_tell": 7}}, "all methods": {"on_each_member's_sign": {"agree": 8, "disagree": 0}, "on_each_pair's_order": {"agree": 18, "disagree": 3, "too_close_to_tell": 7}}, "r²SCAN+rVV10 against rev-vdW-DF2": {"on_each_member's_sign": {"agree": 8, "disagree": 0}, "on_each_pair's_order": {"agree": 23, "disagree": 0, "too_close_to_tell": 5}, "mean_difference": -0.0075, "mean_absolute_difference_as_percent_of_the_mean_size": 12.6, "mean_absolute_difference_in_changes_between_members_as_percent_of_their_mean_size": 28.3}, "optB88-vdW against rev-vdW-DF2": {"on_each_member's_sign": {"agree": 8, "disagree": 0}, "on_each_pair's_order": {"agree": 24, "disagree": 0, "too_close_to_tell": 4}, "mean_difference": 0.00875, "mean_absolute_difference_as_percent_of_the_mean_size": 6.5, "mean_absolute_difference_in_changes_between_members_as_percent_of_their_mean_size": 16.0}, "RPBE against rev-vdW-DF2": {"on_each_member's_sign": {"agree": 8, "disagree": 0}, "on_each_pair's_order": {"agree": 21, "disagree": 3, "too_close_to_tell": 4}, "mean_difference": -0.085, "mean_absolute_difference_as_percent_of_the_mean_size": 25.7, "mean_absolute_difference_in_changes_between_members_as_percent_of_their_mean_size": 51.7}}}]}